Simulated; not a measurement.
{"formula": "CdBeTe2", "space_group": "Pna2_1", "property": "relaxed structure and formation energy", "method": {"name": "r²SCAN+rVV10", "program": "dft", "known_error": "On compounds with a large volume per atom in our tests, it missed measured formation enthalpies by 0.06 eV per atom and volumes by 1.7% on average. Its competing phases and elements may have used any of our builds. Put on one zero, their energies agreed within 0.13 meV per atom in nine of ten, but about one magnetic run in fifty ended in another state."}, "notes": ["A learned potential took the relaxation's first steps, and DFT finished it. No distortion of lower symmetry was looked for, except any that an order of spins or orbitals brings, so the crystal may be unstable against one.", "The values with spin–orbit coupling rest on a further run, with no atom moved. All the others leave it out.", "The hull is built from a list of measured and predicted phases of these elements, in the same method. Most of those were relaxed by a learned potential and then loosely by DFT, which in a few left the potential's cell as it was.", "A label such as Te1 counts that element's sites, in the structure's order.", "The formation energy is relative to hcp Cd, hcp Be and trigonal Te.", "The gap in r²SCAN+rVV10 is typically 20 to 30% too narrow, by our tests.", "With spin–orbit coupling a gap in r²SCAN+rVV10 is usually too narrow, so it needn't be nearer the real one than the gap without."], "values": {"formation_energy_eV_per_atom": -0.471, "energy_above_hull_meV_per_atom": 18, "cohesive_energy_eV_per_atom": 3.03, "band_gap_eV": 2.3, "gap_is_direct": true, "least_direct_gap_eV": 2.3, "density_g_per_cm3": 5.63, "volume_Å3_per_atom": 27.77, "magnetic_order": "none", "formation_energy_with_spin_orbit_eV_per_atom": -0.462, "band_gap_with_spin_orbit_eV": 2.02, "least_direct_gap_with_spin_orbit_eV": 2.02, "dimensions_of_bonding": 3, "is_polar": true, "nearest_neighbours_Å": {"Be–Te": 2.44, "Cd–Te": 2.81}, "neighbours": {"Cd": "4 Te (1 at 2.81 and 3 at 2.82 Å) [CdTe₄ tetrahedron, angles 105 to 114°]", "Be": "4 Te (1 at 2.44, 1 at 2.45 and 2 at 2.46 Å) [BeTe₄ tetrahedron]", "Te1": "2 Be at 2.44 and 2.46 Å (121° apart) and 2 Cd at 2.81 and 2.82 Å", "Te2": "2 Be at 2.45 and 2.46 Å (119° apart) and 2 Cd at 2.82 Å"}, "lowest_mixture_of_other_formulas": [{"formula": "BeTe", "space_group": "F-43m", "share_of_atoms": 0.5, "formation_energy_eV_per_atom": -0.461, "structure_is_from": "the Materials Project"}, {"formula": "CdTe", "space_group": "F-43m", "share_of_atoms": 0.5, "formation_energy_eV_per_atom": -0.517, "structure_is_from": "the Materials Project"}], "energy_above_that_mixture_meV_per_atom": 18}, "structure": {"cell": {"a": 7.326, "b": 8.611, "c": 7.044}, "sites": [["Cd", "4a", 0.0871, 0.1232, 0], ["Be", "4a", 0.0735, 0.6261, 0.0023], ["Te", "4a", 0.0592, 0.6021, 0.6542], ["Te", "4a", 0.1062, 0.1479, 0.602]], "relaxed_in": "r²SCAN+rVV10", "before_relaxation": {"source": "a calculated one from the Alexandria database", "space_group": "Pna2_1", "cell": {"a": 7.4, "b": 8.693, "c": 7.106}, "sites": [["Cd", "4a", 0.0879, 0.1231, 0], ["Be", "4a", 0.073, 0.6262, 0.0029], ["Te", "4a", 0.0582, 0.6011, 0.6555], ["Te", "4a", 0.1075, 0.149, 0.6005]]}}, "notes_on_the_results": {"notes": ["Through its 4 Te, Cd shares corners with 4 Cd (Cd–Te–Cd 98 to 100°) and 8 Be. Through its 4 Te, Be shares corners with 8 Cd and 4 Be (Be–Te–Be 119 to 121°).", "Another structure of this formula, one built by analogy in space group I-42d, is level with the crystal, and has nearly the same volume.", "No moments survive from a start with parallel spins.", "The band gap is direct, at Γ."]}, "run_times": {"relaxation_and_ground_state": ["The learned potential PET-MAD, first guess at the structure, which DFT may not use (16 atoms): 15 s on 4 vCPUs (Intel Xeon).", "r²SCAN+rVV10 single point, 2 runs (16 atoms): 17 s (3×3×3 k-mesh) and 30 s (24 k-points, spin-polarised) on 4 vCPUs (AMD EPYC).", "r²SCAN+rVV10 single point (16 atoms, 96 k-points): 13 s on 16 vCPUs (AMD EPYC).", "r²SCAN+rVV10 relaxation (16 atoms, 24 k-points, 5 steps): 9 s on 16 vCPUs (AMD EPYC).", "r²SCAN+rVV10 single point with band energies (16 atoms, 24 k-points, bands at 54 k-points): 18 s on 16 vCPUs (Intel Xeon).", "r²SCAN+rVV10 single point with band energies (16 atoms, 24 k-points, bands at 12 k-points): 26 s on 4 vCPUs (AMD EPYC).", "r²SCAN+rVV10+SOC single point with band energies, 2 runs (16 atoms, 3×3×3 k-mesh): 25 s (with a search for the band edges over many further k-points) and 30 s (bands at 13 k-points) on 16 vCPUs.", "Together these used 31 vCPU-minutes."]}}